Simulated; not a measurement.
{"formula": "ZnSiN2", "space_group": "Pna2_1", "property": "relaxed structure and ground state", "method": {"name": "BLYP", "program": "dft", "in_general": "The crystal is relaxed with density functional theory in a plane-wave PAW code, using BLYP, a GGA functional, with spin. DFT starts from a learned potential's guess (PET-MAD or PET-OMat) where that lies near the starting structure, and from the starting structure too where the guess goes far. A few collinear magnetic orders are tried wherever a moment survives, and the relaxation keeps the starting symmetry unless such an order lowers it. All this is at 0 K, for perfectly ordered crystals, without zero-point energy, spin–orbit coupling, a Hubbard U or long-range dispersion forces."}, "values": {"volume_Å3_per_atom": 10.84, "density_g_per_cm3": 4.65, "formation_energy_eV_per_atom": -0.684, "band_gap_eV": 3.11, "least_direct_gap_eV": 3.44, "magnetic_order": "none"}, "structure": {"cell": {"a": 5.329, "b": 6.366, "c": 5.115}, "sites": [["Zn", "4a", 0.0848, 0.1249, 0], ["Si", "4a", 0.0715, 0.6251, 0.0009], ["N", "4a", 0.0541, 0.5971, 0.3449], ["N", "4a", 0.1099, 0.1535, 0.4073]], "relaxed_in": "BLYP", "starting_structure": "a calculated one from the Materials Project", "before_relaxation": {"space_group": "Pna2_1", "cell": {"a": 5.239, "b": 6.252, "c": 5.025}, "sites": [["Zn", "4a", 0.0835, 0.1244, 0], ["Si", "4a", 0.0727, 0.6251, 0.0006], ["N", "4a", 0.0557, 0.5985, 0.3462], ["N", "4a", 0.108, 0.1522, 0.4054]]}}, "notes_on_the_results": {"notes": ["Relaxed ZnSiN₂: space group Pna2_1, 16 atoms in the primitive cell, 10.84 Å³ per atom, 4.65 g/cm³", "Neighbours: Zn has 4 N at 2.08 to 2.11 Å [ZnN₄ tetrahedron, angles 105 to 117°]. Si has 4 N (1 at 1.76 and 3 at 1.77 Å) [SiN₄ tetrahedron]. N1 has 2 Si at 1.76 and 1.77 Å (124° apart) and 2 Zn at 2.08 and 2.09 Å. N2 has 2 Si at 1.77 Å (122° apart) and 2 Zn at 2.10 and 2.11 Å. The shortest Zn–Si distance is 3.04 Å, Si–Si 3.10 Å and Zn–Zn 3.10 Å.", "Formation energy: −0.684 eV per atom, from hcp Zn (space group P6_3/mmc), Si (space group Fd-3m) and N₂ molecules.", "Magnetism: no moments survive from a start with parallel spins.", "Band gap (BLYP): 3.11 eV, indirect, from the zone-boundary point k = (0, 0.5, 0.5) to Γ. The least direct gap is 3.44 eV, at Γ. Here k is in the reciprocal axes of the conventional cell."]}, "run_times": {"this_calculation": ["BLYP single point, 2 runs (16 atoms): 11 s (72 k-points, spin-polarised) and 15 s (200 k-points) on 4 vCPUs (AMD EPYC).", "BLYP relaxation (16 atoms, 72 k-points, 6 steps): 14 s on 4 vCPUs (AMD EPYC).", "BLYP single point with band energies, 2 runs (16 atoms, 54 k-points): 9 s (bands at 15 k-points) and 20 s (bands at 94 k-points) on 4 vCPUs (AMD EPYC).", "Together these used 4.6 vCPU-minutes."]}}